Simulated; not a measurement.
{"formula": "Co5Ni7", "space_group": "Cmmm", "property": "orbital make-up of the electronic states", "method": {"name": "r²SCAN, with Löwdin's projections of the states", "program": "our DFT code", "known_error": "In our tests on 61 crystals, our DFT code and VASP agreed within 0.05 eV on a centre and 1 point on a share nine times in ten, but another choice of orbitals often changes a share by 10 to 60% of itself, and typically moves a centre by 0.1 eV, or by 0.3 for an early metal's d and 0.7 for a metal's p."}, "notes": ["Our DFT code projects the states on free atoms' orbitals, made orthogonal by Löwdin's method, and our own script averages over energy, so counts and shares are approximate.", "A shell's centre is the mean energy of the middle 80% of its filled states, over all its element's atoms, and its marks are the means around their 10% and 90% points. Its count includes its share of the bonds, so a formally empty shell has one too.", "Energies are from the Fermi level, and states are counted down to −12 eV. A shell may have gaps between its marks, so its centre is a mean and needn't be a level. Weight in a distant band can pull a mark far out, and the centre too.", "Densities of states are of both spins, and are converged to about 5%, except beside narrow peaks and in dips. Those at the Fermi level are averaged over about 0.1 eV, so beside a steep edge they take in its tail.", "The rest of the states lies in shells that aren't named, such as most elements' outer s, or in no orbital, as between the atoms. Most metals' empty p shells aren't projected on, so their neighbours' counts and shares take in part of that weight.", "The remaining notes are on the crystal's structure and ground state.", "r²SCAN puts the magnetic metals Cr, Fe and Co too low in energy beside many of their compounds, so one that has been made can seem unstable, most of all where that element is among its competing phases.", "r²SCAN can give a metal moments that are too large, or that the real one lacks, and can choose the wrong order."], "structure": {"cell": {"a": 4.905, "b": 14.744, "c": 3.514}, "sites": [["Co", "2a", 0, 0, 0], ["Co", "4f", 0.25, 0.25, 0.5], ["Co", "4i", 0, 0.1672, 0], ["Ni", "2b", 0.5, 0, 0], ["Ni", "4i", 0, 0.3329, 0], ["Ni", "8q", 0.2485, 0.0831, 0.5]], "relaxed_in": "r²SCAN", "starting_structure": "a calculated one from the Alexandria database"}, "values": {"filled_shells": {"Co 3d": {"electrons_per_atom": 7.7, "centre_eV": -2.97, "lower_mark_eV": -5.1, "upper_mark_eV": -0.9}, "Ni 3d": {"electrons_per_atom": 8.8, "centre_eV": -2.36, "lower_mark_eV": -4.4, "upper_mark_eV": -0.8}}, "states_at_the_fermi_level_per_eV_per_atom": 0.8, "mean_states_per_eV_per_atom_in_ranges_from_the_fermi_level": {"−1.5 to 0 eV": 1.52, "−0.3 to 0 eV": 0.93, "0 to 0.3 eV": 0.88, "0 to 1.5 eV": 0.91}, "shares_at_the_fermi_level_percent": {"Ni 3d": 49, "Co 3d": 40, "the rest": 11}, "states_at_the_fermi_level_per_eV_per_atom_of_its_element": {"Co 3d": 0.76, "Ni 3d": 0.67}}, "ground_state": {"method": "r²SCAN", "program": "our DFT code", "energy_above_hull_meV_per_atom": 19, "magnetic_order": "ferromagnetic"}, "notes_on_the_results": {"notes": ["Within 1.5 eV of the Fermi level the density of states, per eV and atom and averaged over about 0.1 eV, is highest (3.02) at −1.30 eV. Within 1.5 eV of the Fermi level it is lowest (0.35) at the upper end of that range."]}, "run_times": {"this_property": ["Our DFT code, r²SCAN single point with density of states (12 atoms, 640 k-points, 3,724-point k-mesh for the density of states, spin-polarised): 2.5 min on 16 vCPUs (AMD EPYC)."]}}